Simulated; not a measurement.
{"formula": "Ag4BrClF2", "space_group": "Pmmn", "property": "Bader charges", "method": {"name": "r²SCAN, with Bader's analysis of the density", "program": "our DFT code", "known_error": "In our tests on over 100 crystals, our DFT code's and VASP's mean charges of an element differed by 0.01 e in the median, and by about 0.3 e at most, in perchlorates, where our DFT code's match a calculation with all the electrons."}, "notes": ["Sites are numbered by element in the order of the structure's list, and are given only where an element's atoms differ by 0.05 e or more.", "A Bader charge is not an oxidation state: in a salt it's usually smaller, and in an alloy it also counts how the atoms share the space.", "Our own script averages the atoms' charges, and gives any maximum of the density on a bond between two like atoms of a non-metal or metalloid to those atoms.", "The remaining notes are on the crystal's structure and ground state.", "r²SCAN puts Cu's and Ag's filled d levels too high, so such a compound's gap is typically 1 to 2 eV too narrow, and can close."], "structure": {"origin_choice": 2, "cell": {"a": 5.38, "b": 8.185, "c": 7.498}, "sites": [["Ag", "2a", 0.25, 0.25, 0.1269], ["Ag", "2b", 0.25, 0.75, 0.2617], ["Ag", "4e", 0.25, 0.5711, 0.6099], ["Br", "2a", 0.25, 0.25, 0.7593], ["Cl", "2b", 0.25, 0.75, 0.8814], ["F", "4e", 0.25, 0.0351, 0.3368]], "relaxed_in": "r²SCAN", "starting_structure": "a calculated one from the Alexandria database"}, "values": {"mean_charges_e": {"Ag": 0.63, "Br": -0.48, "Cl": -0.55, "F": -0.75}, "charges_of_unlike_sites_e": {"Ag1": 0.67, "Ag2": 0.61, "Ag3": 0.63}, "mean_basin_volumes_Å3": {"Ag": 20.2, "Br": 30.0, "Cl": 26.2, "F": 14.0}}, "ground_state": {"method": "r²SCAN", "program": "our DFT code", "energy_above_hull_meV_per_atom": 40, "magnetic_order": "none"}, "run_times": {"this_property": ["Our DFT code, r²SCAN single point with Bader charges (16 atoms, 120 k-points): 27 s on 4 vCPUs (Intel Xeon)."]}}